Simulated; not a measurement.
{"formula": "Eu2AlSbO7", "space_group": "Imma", "property": "electric field gradients and quadrupole couplings", "method": {"name": "r²SCAN", "program": "dft", "known_error": "In our tests on 74 crystals, none a known magnet or with a U, 83 quadrupole couplings lay typically 10% from the measured ones, but small ones can be far off, and in four salts with nearly degenerate d orbitals Fe's Mössbauer splittings were mostly 1.6 to 3 times too large."}, "notes": ["The gradients are for atoms at rest. Vzz is the tensor's principal value of largest size. A coupling is the size of eQVzz/h, for the isotope's tabulated quadrupole moment Q (Stone, IAEA, INDC(NDS)-0833, 2021). A site's number counts its element's sites in the structure's order.", "Spin–orbit coupling is left out, which can move the gradients at and beside Eu and Sb. In our tests it moved some heavy elements' by next to nothing, and Bi's in Bi₂Se₃ by over half.", "The gradients are those of the magnetic state, whose order, uneven filling of the orbitals or slight distortion can give a site a gradient or an asymmetry that the structure's symmetry forbids. Where it makes a site's atoms differ, the largest is given. An NQR line leaves out the hyperfine field of that order, which would split it.", "The remaining notes are on the crystal's structure and ground state.", "r²SCAN puts Eu's filled 4f levels too high, which narrows the gap of a compound of divalent Eu or closes it, and its volume can be 5% too small. It also binds trivalent Eu too weakly, by about 0.6 eV for each Eu atom beyond its usual error, in our test against measurement.", "The ground state's two gaps alone don't show whether spin–orbit coupling has inverted the bands.", "Beside the open 4f shell of trivalent Ce, Eu or Yb, the gap in r²SCAN usually opens at the 4f levels, and was 4 to 8 times too narrow in our tests on five oxides.", "r²SCAN can choose the wrong magnetic order, or give one to a crystal that really has none."], "caution": "Some of these results are doubtful; see the notes after them.", "structure": {"cell": {"a": 7.198, "b": 7.271, "c": 10.166}, "sites": [["Eu", "4a", 0, 0, 0], ["Eu", "4c", 0.25, 0.25, 0.25], ["Al", "4d", 0.25, 0.25, 0.75], ["Sb", "4b", 0, 0, 0.5], ["O", "4e", 0, 0.25, 0.127], ["O", "4e", 0, 0.25, 0.4182], ["O", "4e", 0, 0.25, 0.8243], ["O", "16j", 0.2019, 0.0499, 0.6263]], "relaxed_in": "r²SCAN", "starting_structure": "a guess, made by putting other elements into another crystal's structure, and relaxing or resizing it with learned potentials"}, "values": {"sites": {"Eu1": {"Vzz_1e21_V_per_m2": null}, "Eu2": {"Vzz_1e21_V_per_m2": null}, "Al": {"Vzz_1e21_V_per_m2": -1.4, "asymmetry": 0.54, "isotope": "27Al", "quadrupole_coupling_size_MHz": 4.95, "highest_NQR_line_MHz": 1.41}, "Sb": {"Vzz_1e21_V_per_m2": 12.5, "asymmetry": 0.21, "Vzz_axis": "at 85° to its shortest bond (to O)", "isotope": "121Sb", "quadrupole_coupling_size_MHz": 164, "highest_NQR_line_MHz": 48.9}, "O1": {"Vzz_1e21_V_per_m2": -0.65, "asymmetry": 0.71, "isotope": "17O", "quadrupole_coupling_size_MHz": 0.402, "highest_NQR_line_MHz": 0.112}, "O2": {"Vzz_1e21_V_per_m2": -6.58, "asymmetry": 0.95, "isotope": "17O", "quadrupole_coupling_size_MHz": 4.07, "highest_NQR_line_MHz": 1.09}, "O3": {"Vzz_1e21_V_per_m2": -1.94, "asymmetry": 0.26, "isotope": "17O", "quadrupole_coupling_size_MHz": 1.2, "highest_NQR_line_MHz": 0.355}, "O4": {"Vzz_1e21_V_per_m2": 7.39, "asymmetry": 0.53, "isotope": "17O", "quadrupole_coupling_size_MHz": 4.58, "highest_NQR_line_MHz": 1.31}}}, "ground_state": {"method": "r²SCAN", "program": "dft", "energy_above_hull_meV_per_atom": 0, "magnetic_order": "ferromagnetic"}, "notes_on_the_results": {"notes": ["In 10²¹ V/m², Vzz comes out as −20.8 (asymmetry 0.01) at Eu1 and −17.9 (asymmetry 0.01) at Eu2. That isn't given as a value, since the f shell isn't half full, and this calculation can't be relied on for which of its orbitals are filled.", "By Löwdin's projections, Sb's p orbital along the axis of Vzz holds 0.57 electrons, and the two across it 0.59 each on average. These counts move charge from anions to cations, so they compare only between sites with like neighbours, and to about 0.03 electron. In our tests an imbalance of under 0.2 electron followed the gradient poorly.", "Where the asymmetry is near 1, Vzz's sign and axis say little.", "The remaining notes are on the crystal's structure and ground state.", "Its Eu has a moment of about 6 μB, which marks it as trivalent, or nearly so. The real trivalent ion has no moment in its ground state, since its orbital moment, which is left out here, cancels its spin. r²SCAN also puts its one empty majority-spin 4f level at or just above the Fermi level, which closes any real gap or makes it far too narrow."]}, "run_times": {"this_property": ["r²SCAN single point with electric field gradients, 2 runs (22 atoms, spin-polarised): 1.8 min (7×7×7 k-mesh) and 3.0 min (9×9×9 k-mesh) on 16 vCPUs (Intel Xeon).", "r²SCAN single point (22 atoms, 384 k-points, spin-polarised): 3.1 min on 16 vCPUs (Intel Xeon).", "Together these used 2.1 vCPU-hours."]}}